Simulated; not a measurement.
{"formula": "Y3ScFe8", "space_group": "R3m", "property": "orbital make-up of the electronic states", "method": {"name": "r²SCAN, with Löwdin's projections of the states", "program": "our DFT code", "known_error": "In our tests on 61 crystals, our DFT code and VASP agreed within 0.05 eV on a centre and 1 point on a share nine times in ten, but another choice of orbitals often changes a share by 10 to 60% of itself, and typically moves a centre by 0.1 eV, or by 0.3 for an early metal's d and 0.7 for a metal's p."}, "notes": ["Our DFT code projects the states on free atoms' orbitals, made orthogonal by Löwdin's method, and our own script averages over energy, so counts and shares are approximate.", "A shell's centre is the mean energy of the middle 80% of its filled states, over all its element's atoms, and its marks are the means around their 10% and 90% points. Its count includes its share of the bonds, so a formally empty shell has one too.", "Energies are from the Fermi level, and states are counted down to −12 eV, or −17 for Y 4d and Sc 3d. A shell may have gaps between its marks, so its centre is a mean and needn't be a level. Weight in a distant band can pull a mark far out, and the centre too.", "Densities of states are of both spins, and are converged to about 5%, except beside narrow peaks and in dips. Those at the Fermi level are averaged over about 0.1 eV, so beside a steep edge they take in its tail.", "The rest of the states lies in shells that aren't named, such as most elements' outer s, or in no orbital, as between the atoms. Most metals' empty p shells aren't projected on, so their neighbours' counts and shares take in part of that weight.", "The d shells of Y and Sc are wide enough to take in part of the neighbours' states, so their weight in the filled states and at the Fermi level can be too high.", "The remaining notes are on the crystal's structure and ground state.", "r²SCAN puts the magnetic metals Cr, Fe and Co too low in energy beside many of their compounds, so one that has been made can seem unstable, most of all where that element is among its competing phases.", "r²SCAN can give a metal moments that are too large, or that the real one lacks, and can choose the wrong order."], "structure": {"cell": {"a": 5.145, "c": 25.289}, "sites": [["Y", "3a", 0, 0, 0], ["Y", "3a", 0, 0, 0.1259], ["Y", "3a", 0, 0, 0.5023], ["Sc", "3a", 0, 0, 0.6261], ["Fe", "3a", 0, 0, 0.3133], ["Fe", "3a", 0, 0, 0.8139], ["Fe", "9b", 0.1659, 0.8341, 0.8985], ["Fe", "9b", 0.1681, 0.8319, 0.3952]], "relaxed_in": "r²SCAN", "starting_structure": "a calculated one from the Alexandria database"}, "values": {"filled_shells": {"Y 4d": {"electrons_per_atom": 2.4, "centre_eV": -1.76, "lower_mark_eV": -3.9, "upper_mark_eV": -0.3}, "Sc 3d": {"electrons_per_atom": 1.9, "centre_eV": -1.31, "lower_mark_eV": -3.5, "upper_mark_eV": -0.2}, "Fe 3d": {"electrons_per_atom": 6.8, "centre_eV": -2.01, "lower_mark_eV": -3.5, "upper_mark_eV": -0.4}}, "states_at_the_fermi_level_per_eV_per_atom": 1.07, "mean_states_per_eV_per_atom_in_ranges_from_the_fermi_level": {"−1.5 to 0 eV": 1.45, "−0.3 to 0 eV": 1.49, "0 to 0.3 eV": 0.47, "0 to 1.5 eV": 0.59}, "shares_at_the_fermi_level_percent": {"Fe 3d": 54, "Y 4d": 17, "Sc 3d": 7, "the rest": 22}, "states_at_the_fermi_level_per_eV_per_atom_of_its_element": {"Y 4d": 0.72, "Sc 3d": 0.94, "Fe 3d": 0.86}}, "ground_state": {"method": "r²SCAN", "program": "our DFT code", "energy_above_hull_meV_per_atom": 51, "magnetic_order": "ferrimagnetic"}, "notes_on_the_results": {"notes": ["Within 1.5 eV of the Fermi level the density of states, per eV and atom and averaged over about 0.1 eV, is highest (2.28) at −0.60 eV. It stays above half of that from −0.97 to −0.03 eV. Within 1.5 eV of the Fermi level it is lowest (0.22) at +0.25 eV."]}, "run_times": {"this_property": ["Our DFT code, r²SCAN single point with density of states (12 atoms, 8×8×8 k-mesh, 15×15×15 k-mesh for the density of states, spin-polarised): 2.4 min on 16 vCPUs (AMD EPYC)."]}}